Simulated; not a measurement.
{"formula": "PuIn3", "space_group": "Pm-3m", "property": "orbital make-up of the electronic states", "method": {"name": "r²SCAN, with Löwdin's projections of the states", "program": "our DFT code", "known_error": "In our tests on 61 crystals, our DFT code and VASP agreed within 0.05 eV on a centre and 1 point on a share nine times in ten, but another choice of orbitals often changes a share by 10 to 60% of itself, and typically moves a centre by 0.1 eV, or by 0.3 for an early metal's d and 0.7 for a metal's p."}, "notes": ["Our DFT code projects the states on free atoms' orbitals, made orthogonal by Löwdin's method, and our own script averages over energy, so counts and shares are approximate.", "A shell's centre is the mean energy of the middle 80% of its filled states, over all its element's atoms, and its marks are the means around their 10% and 90% points. Its count includes its share of the bonds, so a formally empty shell has one too.", "Energies are from the Fermi level, and states are counted down to −12 eV, or −17 for Pu 6d, In 5s and In 5p. A shell may have gaps between its marks, so its centre is a mean and needn't be a level. Weight in a distant band can pull a mark far out, and the centre too.", "In reality the 5f states of Pu are much changed by spin–orbit coupling and by correlation, which are left out, so their figures are only a rough guide.", "Densities of states are of both spins, and are converged to about 5%, except beside narrow peaks and in dips. Those at the Fermi level are averaged over about 0.1 eV, so beside a steep edge they take in its tail.", "The rest of the states lies in shells that aren't named, such as most elements' outer s, or in no orbital, as between the atoms. Most metals' empty p shells aren't projected on, so their neighbours' counts and shares take in part of that weight.", "The d shell of Pu is wide enough to take in part of the neighbours' states, so its weight in the filled states and at the Fermi level can be too high.", "These states are calculated without spin–orbit coupling, which would split In 5p.", "The remaining notes are on the crystal's structure and ground state.", "A partly filled 5f shell has several states in r²SCAN, and a calculation can end in one that is up to 0.1 eV per atom above the lowest, with another gap and another ranking of the magnetic orders. In our tests, r²SCAN's volumes for metals with moments on plutonium ran from 6% too small to 10% too large.", "The ground state's moments on plutonium are the spins alone, without the orbital moments that spin–orbit coupling brings. The real moments on plutonium, and their order, may be quite different, and in many such metals they vanish.", "DFT can miss strong correlation in the 5f bands of plutonium, so the real states at the Fermi level may be quite different.", "r²SCAN can give a metal moments that are too large, or that the real one lacks, and can choose the wrong order."], "caution": "The crystal's structure or ground state is in some doubt; see the notes after the results.", "structure": {"cell": {"a": 4.65}, "sites": [["Pu", "1a", 0, 0, 0], ["In", "3c", 0, 0.5, 0.5]], "relaxed_in": "r²SCAN", "starting_structure": "a measured one from the Crystallography Open Database"}, "values": {"filled_shells": {"Pu 6d": {"electrons_per_atom": 2.7, "centre_eV": -2.52, "lower_mark_eV": -6.4, "upper_mark_eV": -0.4}, "Pu 5f": {"electrons_per_atom": 5.5, "centre_eV": -0.66, "lower_mark_eV": -1.4, "upper_mark_eV": -0.2}, "In 5s": {"electrons_per_atom": 1.0, "centre_eV": -5.21, "lower_mark_eV": -8.0, "upper_mark_eV": -2.3}, "In 5p": {"electrons_per_atom": 1.7, "centre_eV": -2.68, "lower_mark_eV": -6.8, "upper_mark_eV": -0.6}}, "states_at_the_fermi_level_per_eV_per_atom": 0.69, "mean_states_per_eV_per_atom_in_ranges_from_the_fermi_level": {"−1.5 to 0 eV": 1.45, "−0.3 to 0 eV": 1.34, "0 to 0.3 eV": 0.55, "0 to 1.5 eV": 0.63}, "shares_at_the_fermi_level_percent": {"Pu 5f": 57, "In 5p": 22, "Pu 6d": 16, "In 5s": 3, "the rest": 1}, "states_at_the_fermi_level_per_eV_per_atom_of_its_element": {"Pu 6d": 0.45, "Pu 5f": 1.58, "In 5s": 0.029, "In 5p": 0.21}}, "ground_state": {"method": "r²SCAN", "program": "our DFT code", "energy_above_hull_meV_per_atom": 0, "magnetic_order": "antiferromagnetic"}, "notes_on_the_results": {"notes": ["Within 1.5 eV of the Fermi level the density of states, per eV and atom and averaged over about 0.1 eV, is highest (2.53) at −0.40 eV. It stays above half of that from −0.58 to −0.12 eV. Within 1.5 eV of the Fermi level it is lowest (0.47) at the upper end of that range.", "The remaining notes are on the crystal's structure and ground state.", "Learned potentials relaxed some other structures of this formula and put them higher, and DFT didn't calculate them, so one may still be lower.", "In its magnetic order, a distortion strains the crystal by up to 0.3%, which is averaged out in the structure that is given."]}, "run_times": {"this_property": ["Our DFT code, r²SCAN single point with density of states (8 atoms, 288 k-points, 1,400-point k-mesh for the density of states, spin-polarised): 22 s on 16 vCPUs (AMD EPYC)."]}}